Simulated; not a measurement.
{"formula": "CsSmGeS4", "space_group": "P2_12_12_1", "property": "infrared spectrum", "method": {"name": "r²SCAN+rVV10, from the harmonic vibrations at Γ and the Born charges, with the response to a field in r²SCAN", "program": "our DFT code", "known_error": "In our tests of r²SCAN on 200 measured infrared and Raman lines of 41 crystals, half of the frequencies were within 1.6% and nine in ten within 7%, soft ones worst, but no intensity was compared with a measurement; none of those tests used our PAW files with 4f in the core."}, "notes": ["By symmetry, the optical modes are 21A, seen in Raman spectra alone; and 20B1 + 20B2 + 20B3, seen in both Raman and infrared spectra.", "Only a few kinds of bond are examined in naming a mode's motion, so it may also stretch others.", "The lines are at their harmonic, transverse frequencies. Stability away from Γ wasn't calculated. Intensities are areas, averaged over directions and for a mole of the formula as it's written. A relative one has the largest as 100, and is null where symmetry forbids the line. Brackets give the direction of the field that is absorbed. Only the main shares of the kinetic energy are given.", "The remaining notes are on the crystal's structure and ground state.", "Sm is calculated as trivalent, with its 4f electrons held in the core, so their moment and levels are left out. Its PAW file is pslibrary's, regenerated with an added f projector that was set by agreement with VASP.", "Sm's empty 4f level may really lie below the conduction band, and narrow the gap.", "The gap in r²SCAN+rVV10 is usually too narrow, unless a real 4f level lies inside it."], "caution": "Some of these results are doubtful; see the notes after them.", "structure": {"cell": {"a": 6.478, "b": 6.766, "c": 17.681}, "sites": [["Cs", "4a", 0.0069, 0.0087, 0.0314], ["Sm", "4a", 0.2067, 0.0168, 0.7729], ["Ge", "4a", 0.2094, 0.5175, 0.1647], ["S", "4a", 0.0596, 0.0144, 0.4095], ["S", "4a", 0.0613, 0.2443, 0.6447], ["S", "4a", 0.0995, 0.7527, 0.6525], ["S", "4a", 0.106, 0.5763, 0.2818]], "relaxed_in": "r²SCAN+rVV10", "starting_structure": "a calculated one from the Materials Project"}, "values": {"infrared_active_lines": 60, "strongest_line_cm-1": 236, "its_intensity_km_per_mol": 294, "total_intensity_km_per_mol": 1818, "highest_polar_longitudinal_frequency_cm-1": 435, "lines": [{"frequency_cm-1": 19, "symmetry": "B1 (∥ c)", "relative_intensity": 0, "raman_active": true, "kinetic_energy": "Sm 44%, S 35%, Ge 20%", "motion": "shifts GeS₄ groups"}, {"frequency_cm-1": 23, "symmetry": "A", "relative_intensity": null, "raman_active": true, "kinetic_energy": "Sm 40%, S 30%, Ge 18%"}, {"frequency_cm-1": 31, "symmetry": "A", "relative_intensity": null, "raman_active": true, "kinetic_energy": "Cs 98%"}, {"frequency_cm-1": 37, "symmetry": "B3 (∥ a)", "relative_intensity": 3, "raman_active": true, "kinetic_energy": "Cs 70%, Sm 16%"}, {"frequency_cm-1": 39, "symmetry": "B2 (∥ b)", "relative_intensity": 0, "raman_active": true, "kinetic_energy": "Cs 98%"}, {"frequency_cm-1": 40, "symmetry": "B1 (∥ c)", "relative_intensity": 0, "raman_active": true, "kinetic_energy": "Cs 91%"}, {"frequency_cm-1": 41, "symmetry": "B1 (∥ c)", "relative_intensity": 0, "raman_active": true, "kinetic_energy": "Cs 96%"}, {"frequency_cm-1": 48, "symmetry": "B3 (∥ a)", "relative_intensity": 0, "raman_active": true, "kinetic_energy": "Sm 42%, S 29%, Ge 15%"}, {"frequency_cm-1": 51, "symmetry": "B3 (∥ a)", "relative_intensity": 0, "raman_active": true, "kinetic_energy": "Cs 80%"}, {"frequency_cm-1": 52, "symmetry": "B2 (∥ b)", "relative_intensity": 1, "raman_active": true, "kinetic_energy": "Cs 65%, Sm 20%"}, {"frequency_cm-1": 54, "symmetry": "A", "relative_intensity": null, "raman_active": true, "kinetic_energy": "Cs 80%"}, {"frequency_cm-1": 63, "symmetry": "A", "relative_intensity": null, "raman_active": true, "kinetic_energy": "Cs 88%"}, {"frequency_cm-1": 68, "symmetry": "B3 (∥ a)", "relative_intensity": 0, "raman_active": true, "kinetic_energy": "Cs 94%"}, {"frequency_cm-1": 76, "symmetry": "B2 (∥ b)", "relative_intensity": 0, "raman_active": true, "kinetic_energy": "Sm 40%, Cs 23%, S 20%"}, {"frequency_cm-1": 78, "symmetry": "A", "relative_intensity": null, "raman_active": true, "kinetic_energy": "Sm 54%, S 23%, Ge 21%"}, {"frequency_cm-1": 82, "symmetry": "B3 (∥ a)", "relative_intensity": 0, "raman_active": true, "kinetic_energy": "Sm 49%, Ge 30%, S 17%"}, {"frequency_cm-1": 82, "symmetry": "B2 (∥ b)", "relative_intensity": 0, "raman_active": true, "kinetic_energy": "Cs 74%"}, {"frequency_cm-1": 82, "symmetry": "B1 (∥ c)", "relative_intensity": 2, "raman_active": true, "kinetic_energy": "Sm 47%, Ge 25%, S 15%"}, {"frequency_cm-1": 84, "symmetry": "B1 (∥ c)", "relative_intensity": 10, "raman_active": true, "kinetic_energy": "Cs 62%, Sm 22%"}, {"frequency_cm-1": 84, "symmetry": "A", "relative_intensity": null, "raman_active": true, "kinetic_energy": "Sm 80%, S 15%"}, {"frequency_cm-1": 85, "symmetry": "B2 (∥ b)", "relative_intensity": 0, "raman_active": true, "kinetic_energy": "Sm 81%"}, {"frequency_cm-1": 97, "symmetry": "B2 (∥ b)", "relative_intensity": 26, "raman_active": true, "kinetic_energy": "S 48%, Sm 30%, Ge 20%"}, {"frequency_cm-1": 98, "symmetry": "A", "relative_intensity": null, "raman_active": true, "kinetic_energy": "S 47%, Sm 30%, Ge 18%"}, {"frequency_cm-1": 107, "symmetry": "B1 (∥ c)", "relative_intensity": 0, "raman_active": true, "kinetic_energy": "Sm 39%, S 31%, Ge 27%"}, {"frequency_cm-1": 108, "symmetry": "B3 (∥ a)", "relative_intensity": 0, "raman_active": true, "kinetic_energy": "Sm 40%, S 29%, Ge 25%"}, {"frequency_cm-1": 111, "symmetry": "B2 (∥ b)", "relative_intensity": 2, "raman_active": true, "kinetic_energy": "Ge 54%, S 41%", "motion": "shifts GeS₄ groups"}, {"frequency_cm-1": 114, "symmetry": "A", "relative_intensity": null, "raman_active": true, "kinetic_energy": "Ge 50%, S 39%", "motion": "shifts GeS₄ groups"}, {"frequency_cm-1": 124, "symmetry": "B1 (∥ c)", "relative_intensity": 6, "raman_active": true, "kinetic_energy": "Ge 42%, Sm 37%, S 19%"}, {"frequency_cm-1": 127, "symmetry": "B3 (∥ a)", "relative_intensity": 8, "raman_active": true, "kinetic_energy": "Ge 45%, Sm 34%, S 20%"}, {"frequency_cm-1": 130, "symmetry": "A", "relative_intensity": null, "raman_active": true, "kinetic_energy": "S 79%", "motion": "turns GeS₄ groups"}, {"frequency_cm-1": 130, "symmetry": "B2 (∥ b)", "relative_intensity": 0, "raman_active": true, "kinetic_energy": "S 79%", "motion": "turns GeS₄ groups"}, {"frequency_cm-1": 140, "symmetry": "A", "relative_intensity": null, "raman_active": true, "kinetic_energy": "S 47%, Sm 39%"}, {"frequency_cm-1": 140, "symmetry": "B2 (∥ b)", "relative_intensity": 0, "raman_active": true, "kinetic_energy": "S 47%, Sm 39%"}, {"frequency_cm-1": 141, "symmetry": "B3 (∥ a)", "relative_intensity": 18, "raman_active": true, "kinetic_energy": "S 64%, Sm 22%"}, {"frequency_cm-1": 141, "symmetry": "B1 (∥ c)", "relative_intensity": 0, "raman_active": true, "kinetic_energy": "S 58%, Sm 27%"}, {"frequency_cm-1": 145, "symmetry": "B3 (∥ a)", "relative_intensity": 37, "raman_active": true, "kinetic_energy": "S 55%, Sm 28%, Ge 16%"}, {"frequency_cm-1": 145, "symmetry": "B1 (∥ c)", "relative_intensity": 0, "raman_active": true, "kinetic_energy": "S 60%, Sm 25%"}, {"frequency_cm-1": 153, "symmetry": "B3 (∥ a)", "relative_intensity": 2, "raman_active": true, "kinetic_energy": "S 97%", "motion": "turns GeS₄ groups"}, {"frequency_cm-1": 154, "symmetry": "B1 (∥ c)", "relative_intensity": 0, "raman_active": true, "kinetic_energy": "S 97%", "motion": "turns GeS₄ groups"}, {"frequency_cm-1": 155, "symmetry": "B2 (∥ b)", "relative_intensity": 0, "raman_active": true, "kinetic_energy": "S 67%, Ge 19%"}, {"frequency_cm-1": 155, "symmetry": "A", "relative_intensity": null, "raman_active": true, "kinetic_energy": "S 67%, Ge 19%"}, {"frequency_cm-1": 174, "symmetry": "A", "relative_intensity": null, "raman_active": true, "kinetic_energy": "S 86%", "motion": "turns GeS₄ groups"}, {"frequency_cm-1": 175, "symmetry": "B2 (∥ b)", "relative_intensity": 1, "raman_active": true, "kinetic_energy": "S 87%", "motion": "turns GeS₄ groups"}, {"frequency_cm-1": 184, "symmetry": "B3 (∥ a)", "relative_intensity": 2, "raman_active": true, "kinetic_energy": "S 98%", "motion": "turns GeS₄ groups"}, {"frequency_cm-1": 185, "symmetry": "B1 (∥ c)", "relative_intensity": 0, "raman_active": true, "kinetic_energy": "S 98%", "motion": "turns GeS₄ groups"}, {"frequency_cm-1": 195, "symmetry": "A", "relative_intensity": null, "raman_active": true, "kinetic_energy": "S 90%", "motion": "bends GeS₄ groups"}, {"frequency_cm-1": 195, "symmetry": "B2 (∥ b)", "relative_intensity": 34, "raman_active": true, "kinetic_energy": "S 89%", "motion": "bends GeS₄ groups"}, {"frequency_cm-1": 199, "symmetry": "A", "relative_intensity": null, "raman_active": true, "kinetic_energy": "S 89%", "motion": "bends GeS₄ groups"}, {"frequency_cm-1": 200, "symmetry": "B2 (∥ b)", "relative_intensity": 33, "raman_active": true, "kinetic_energy": "S 90%", "motion": "bends GeS₄ groups"}, {"frequency_cm-1": 208, "symmetry": "B1 (∥ c)", "relative_intensity": 0, "raman_active": true, "kinetic_energy": "S 91%", "motion": "bends GeS₄ groups"}, {"frequency_cm-1": 208, "symmetry": "B3 (∥ a)", "relative_intensity": 9, "raman_active": true, "kinetic_energy": "S 91%", "motion": "bends GeS₄ groups"}, {"frequency_cm-1": 217, "symmetry": "B3 (∥ a)", "relative_intensity": 3, "raman_active": true, "kinetic_energy": "S 91%", "motion": "bends GeS₄ groups"}, {"frequency_cm-1": 217, "symmetry": "B1 (∥ c)", "relative_intensity": 2, "raman_active": true, "kinetic_energy": "S 91%", "motion": "bends GeS₄ groups"}, {"frequency_cm-1": 234, "symmetry": "B1 (∥ c)", "relative_intensity": 9, "raman_active": true, "kinetic_energy": "S 80%", "motion": "bends GeS₄ groups"}, {"frequency_cm-1": 234, "symmetry": "A", "relative_intensity": null, "raman_active": true, "kinetic_energy": "S 95%", "motion": "bends GeS₄ groups"}, {"frequency_cm-1": 235, "symmetry": "B2 (∥ b)", "relative_intensity": 14, "raman_active": true, "kinetic_energy": "S 95%", "motion": "bends GeS₄ groups"}, {"frequency_cm-1": 236, "symmetry": "B3 (∥ a)", "relative_intensity": 100, "raman_active": true, "kinetic_energy": "S 80%, Ge 16%", "motion": "bends GeS₄ groups"}, {"frequency_cm-1": 242, "symmetry": "A", "relative_intensity": null, "raman_active": true, "kinetic_energy": "S 86%", "motion": "bends GeS₄ groups"}, {"frequency_cm-1": 243, "symmetry": "B2 (∥ b)", "relative_intensity": 12, "raman_active": true, "kinetic_energy": "S 87%", "motion": "bends GeS₄ groups"}, {"frequency_cm-1": 248, "symmetry": "B1 (∥ c)", "relative_intensity": 19, "raman_active": true, "kinetic_energy": "S 85%", "motion": "bends GeS₄ groups"}, {"frequency_cm-1": 254, "symmetry": "B3 (∥ a)", "relative_intensity": 14, "raman_active": true, "kinetic_energy": "S 91%", "motion": "bends GeS₄ groups"}, {"frequency_cm-1": 261, "symmetry": "A", "relative_intensity": null, "raman_active": true, "kinetic_energy": "S 90%", "motion": "bends GeS₄ groups"}, {"frequency_cm-1": 263, "symmetry": "B2 (∥ b)", "relative_intensity": 2, "raman_active": true, "kinetic_energy": "S 89%", "motion": "bends GeS₄ groups"}, {"frequency_cm-1": 274, "symmetry": "B1 (∥ c)", "relative_intensity": 11, "raman_active": true, "kinetic_energy": "S 92%", "motion": "bends GeS₄ groups"}, {"frequency_cm-1": 278, "symmetry": "B3 (∥ a)", "relative_intensity": 2, "raman_active": true, "kinetic_energy": "S 89%", "motion": "bends GeS₄ groups"}, {"frequency_cm-1": 375, "symmetry": "A", "relative_intensity": null, "raman_active": true, "kinetic_energy": "S 82%, Ge 18%", "motion": "stretches Ge–S"}, {"frequency_cm-1": 376, "symmetry": "B2 (∥ b)", "relative_intensity": 50, "raman_active": true, "kinetic_energy": "S 82%, Ge 18%", "motion": "stretches Ge–S"}, {"frequency_cm-1": 377, "symmetry": "B1 (∥ c)", "relative_intensity": 5, "raman_active": true, "kinetic_energy": "S 72%, Ge 28%", "motion": "stretches Ge–S antisymmetrically"}, {"frequency_cm-1": 378, "symmetry": "B3 (∥ a)", "relative_intensity": 2, "raman_active": true, "kinetic_energy": "S 75%, Ge 24%", "motion": "stretches Ge–S antisymmetrically"}, {"frequency_cm-1": 378, "symmetry": "A", "relative_intensity": null, "raman_active": true, "kinetic_energy": "S 86%", "motion": "stretches Ge–S"}, {"frequency_cm-1": 378, "symmetry": "B2 (∥ b)", "relative_intensity": 32, "raman_active": true, "kinetic_energy": "S 86%", "motion": "stretches Ge–S"}, {"frequency_cm-1": 380, "symmetry": "B1 (∥ c)", "relative_intensity": 1, "raman_active": true, "kinetic_energy": "S 96%", "motion": "stretches Ge–S"}, {"frequency_cm-1": 381, "symmetry": "B3 (∥ a)", "relative_intensity": 0, "raman_active": true, "kinetic_energy": "S 92%", "motion": "stretches Ge–S"}, {"frequency_cm-1": 401, "symmetry": "A", "relative_intensity": null, "raman_active": true, "kinetic_energy": "S 67%, Ge 32%", "motion": "stretches Ge–S antisymmetrically"}, {"frequency_cm-1": 401, "symmetry": "B2 (∥ b)", "relative_intensity": 10, "raman_active": true, "kinetic_energy": "S 67%, Ge 32%", "motion": "stretches Ge–S antisymmetrically"}, {"frequency_cm-1": 409, "symmetry": "B1 (∥ c)", "relative_intensity": 31, "raman_active": true, "kinetic_energy": "S 68%, Ge 31%", "motion": "stretches Ge–S antisymmetrically"}, {"frequency_cm-1": 412, "symmetry": "B3 (∥ a)", "relative_intensity": 62, "raman_active": true, "kinetic_energy": "S 68%, Ge 32%", "motion": "stretches Ge–S antisymmetrically"}, {"frequency_cm-1": 418, "symmetry": "A", "relative_intensity": null, "raman_active": true, "kinetic_energy": "S 64%, Ge 35%", "motion": "stretches Ge–S antisymmetrically"}, {"frequency_cm-1": 418, "symmetry": "B1 (∥ c)", "relative_intensity": 21, "raman_active": true, "kinetic_energy": "S 64%, Ge 36%", "motion": "stretches Ge–S antisymmetrically"}, {"frequency_cm-1": 422, "symmetry": "B2 (∥ b)", "relative_intensity": 0, "raman_active": true, "kinetic_energy": "S 64%, Ge 35%", "motion": "stretches Ge–S antisymmetrically"}, {"frequency_cm-1": 425, "symmetry": "B3 (∥ a)", "relative_intensity": 16, "raman_active": true, "kinetic_energy": "S 65%, Ge 34%", "motion": "stretches Ge–S antisymmetrically"}]}, "ground_state": {"method": "r²SCAN+rVV10", "program": "our DFT code", "energy_above_hull_meV_per_atom": 0, "magnetic_order_without_4f_moments": "none"}, "notes_on_the_results": {"notes": ["The Born charges, as means over directions and each element's atoms, are 1.45 for Cs, 3.42 for Sm, 2.36 for Ge and −1.81 for S. A line's dipole needn't follow from the mean Born charges, since their principal values run from 1.17 to 1.90 for Cs, from 2.21 to 4.41 for Sm, from 1.54 to 2.98 for Ge and from −2.53 to −1.14 for S.", "The lowest vibration at Γ, at 19 cm⁻¹, is too near zero to tell whether the crystal would distort."]}, "run_times": {"this_property": ["Our DFT code, r²SCAN+rVV10 finite-difference Γ-point phonons with their ground state (28 atoms, 18 k-points): 70 min on 16 vCPUs (Intel Xeon).", "Our DFT code, r²SCAN DFPT permittivity and Born charges with their ground state (28 atoms, 18 k-points, 4×4×4 k-mesh for the field's response in a reduced basis): 12 min on 16 vCPUs (Intel Xeon).", "Together these used 22 vCPU-hours."]}}